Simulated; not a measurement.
{"film": "amorphous In–Ga–Zn oxide (In:Ga:Zn = 4:1:1)", "defect": "one added F", "series": "Added F atoms in amorphous In–Ga–Zn oxide (In:Ga:Zn = 4:1:1), from site to site", "method": "Plane-wave PAW DFT in our DFT code, at the one k-point (¼, ¼, ¼) and at the film's own fixed lattice. r²SCAN found the structures, with the middle of a smooth cutoff at 330 eV in the searches and then at 540 eV. HSE06, DD-PBE0 and HISS are single points at those structures, at 510 eV. DD-PBE0 has 1/ε∞ = 0.257 of exact exchange, by the film's calculated ε∞, and HISS is a double range-separated hybrid. An even number of electrons was relaxed without spin, and then tested for a lower magnetic state in r²SCAN, but not in the hybrids. \"HSE06, relaxed\" is no single point, but has each structure converged again in HSE06. At each charge DFT relaxed starting structures about the site. Where a first round of those gave a form of the wanted sort, with an even number of electrons, a learned potential proposed more. The lowest form of that sort was taken, which needn't be the lowest in the cell. Where hops were searched, it then settled, step by step, into any lower minimum that it reaches with its charge kept, either over less than 0.2 eV or, if that minimum is no hop away, by a way no higher than its lowest hop. The film wasn't annealed about it. Only the ion F⁻ was searched, between the film's atoms or in the place of an O that it pushes out. The first starts lay within about 3.5 Å of the chosen O, and were followed wherever they relaxed to. A formation energy has the Fermi level at the same method's conduction edge, counts F from ½F₂ at rest, and has Kumagai and Oba's correction for a charge's images. The edges are from a 2×2×2 mesh through Γ. Electrons that spread over more than a quarter of the atoms are the band's, and give no value. Atoms' charges and spins, lengths and harmonic wavenumbers are r²SCAN's, the last with all but the defect's own atoms held. A free energy adds the ideal gases, those atoms' modes and an O₂'s spin states, less the chosen O's three modes for each O of the film that those atoms include or replace, and no other change in the film's vibrations or edges. To see whether the glass itself had relaxed, each of r²SCAN's forms was undone and relaxed, which can miss a gain. A form one hop away wasn't, and may include one. It's the end of a hop that was recorded, and others may end lower. In, Ga and Zn count as bonded to O, F or N within 2.65, 2.35 and 2.5 Å, and to Cl within 0.35 more. Two anions are bonded within 2.1 Å, or 2.3 with Cl. A metal's count of O leaves out an added O₂. Its bond to O is broken or made if it passes that length by 0.15 Å on both sides. Coordinates are in Å from the middle of the defect's anions, or from the O that has most of a lone hole, as are a form's distances to the chosen site and to other forms. The film's change leaves out any atom that is added or taken out, with its bonds.", "film's_making": "The film is modelled by 7 cubic, periodic and stoichiometric cells of 174 atoms, with no surface and no hydrogen of their own. A learned potential cooled each from a melt, at 10 K/ps from 1,900 to 700 K, at no pressure. 1 more of this film's cells was dropped for beginning to crystallise. r²SCAN relaxed the cells to zero pressure, though a cube keeps a shear stress of about 1 GPa, and aged them: it put a vacancy (neutral, and +2) or a proton at each O, or a hydride beside each metal atom, relaxed, undid that and relaxed again, and kept any form that was over 0.04 eV lower with no O–O or metal–metal bond. A wider search can still find lower ones. A sputtered or ALD film isn't made so, and its structure may differ.", "known_errors": "At 30 sites of ten such defects in three compositions, r²SCAN's search was repeated with up to twice the starts and other random shakes. Of their 55 forms, 51 kept their energy within 0.05 eV. The other four differed by 0.3 to 0.5 eV (20 to 35% of r²SCAN's mean gap), two each way, so a search can miss a lower form. In cells four times as large, relaxed again in r²SCAN at the lower cutoff and with no new search, 55 formation energies moved by 0.13 eV, and 39 levels by 0.12 (root mean squares; both about 9% of that gap). Those of charged added O, of two holes and of two trapped electrons moved by up to 0.5. At the same structures, 16 r²SCAN levels differed in VASP by 0.04 eV, and 47 formation energies by 0.08 (root mean squares; 3 and 6% of that gap).", "lab_check": "No energy or level of this defect in an amorphous film was compared with a measurement, so those and their trends with composition are unchecked. In crystals, the enthalpies of making ZnF₂ and GaF₃ from their metals' oxides and F₂, with O₂ given off, were compared with measured ones, at 298 K and with r²SCAN's harmonic modes. HSE06's were 2.5% off (0.05 eV for each F; a root mean square), within our bar of 0.2 eV, r²SCAN's and DD-PBE0's 3%, and HISS's 6%. HSE06's gap of amorphous InGaZnO₄ is 21% under measured ones, and DD-PBE0's and HISS's are 8 to 9% over.", "cell": {"atoms": "In48 Ga12 Zn12 O102", "side_Å": 13.24, "film's_density_g/cm³": 6.37}, "site": "cell 7, site 169, an O that was chosen at random, apart from its cell's others", "cell's_gap_eV": {"r²SCAN": 1.05, "HSE06": 2.12, "DD-PBE0": 2.87, "HISS": 3.0, "HSE06, relaxed": 2.22}, "calculated_static_permittivity_in_the_correction": 14.0, "charges": [{"charge": "−1", "starting_structures": "45", "it_is": "a fluoride ion", "its_anions": [{"atom": "F", "its_metals_(and_how_many_O_each_has)": "Ga at 1.88 Å (3 O), In at 2.32 Å (5 O)", "Bader_charge_e": -0.8}], "from_the_chosen_site_Å": 4.44, "film's_change": {"furthest_move": "O by 0.66 Å", "move_over_0.5_Å": "2 O", "bonds_broken": "1 In–O and 1 Ga–O", "bonds_made": "1 Zn–O"}, "atoms_within_3.5_Å_xyz": "F 0.00 0.00 0.00; Ga -0.49 1.63 -0.79; In -1.03 -2.05 0.35; O -1.40 2.11 0.71; O 1.65 0.32 -2.11; O -1.33 -1.11 2.20; Zn -1.64 0.83 2.12; O 0.31 -2.53 -1.17; O 2.54 -1.16 0.51; Ga 2.78 0.26 -0.66; O -2.55 -1.23 -0.76; O -1.30 1.14 -2.40; O 2.50 1.81 0.29; O 0.51 3.02 -1.54; In 1.37 -1.65 -2.76", "its_own_atoms'_wavenumbers_cm⁻¹": [432, 248, 201], "formation_energy_eV": {"r²SCAN": -2.64, "HSE06": -2.57, "DD-PBE0": -2.91, "HISS": -3.15, "HSE06, relaxed": -2.62}, "of_which_the_images'_correction_in_r²SCAN_eV": 0.1, "to_add_for_a_free_energy_eV": {"against": "1 bar of F₂", "100 °C": 0.33}}], "note_on_the_runs": "A run of rough relaxations has up to four, with the time of all and the steps of the longest.", "run_times": ["rough r²SCAN relaxations of a search, in our DFT code, 13 runs (174 to 175 atoms): 70 to 1,743 s each on 4 vCPUs (AMD EPYC, Intel Xeon).", "relaxations with a learned potential, and not DFT (175 atoms): 6 s on one shared H100.", "r²SCAN relaxation and single point, in our DFT code (175 atoms): 773 s on 8 vCPUs (Intel Xeon).", "single points in HSE06, DD-PBE0, HISS, with the search for lower states, in our DFT code (175 atoms): 44 s on one H100.", "HSE06 relaxation and single point, in our DFT code (175 atoms): 37 s on one H100.", "r²SCAN force constants by finite differences, in our DFT code, 2 runs (174 to 175 atoms): 288 to 545 s each on 8 vCPUs (AMD EPYC, Intel Xeon).", "the molecule F₂ in each method, with its modes, in our DFT code (2 atoms): 210 s on 8 vCPUs (Intel Xeon).", "rough r²SCAN relaxations of a search, in our DFT code (174 atoms): 11 s on one H200.", "r²SCAN relaxation and single point, in our DFT code (174 atoms): 15 s on one H200.", "single points in HSE06, DD-PBE0, HISS, with the search for lower states, in our DFT code (174 atoms): 43 s on one H200.", "HSE06 relaxation and single point, in our DFT code (174 atoms): 33 s on one H200.", "single points in r²SCAN, HSE06, DD-PBE0, HISS, with the search for lower states, in our DFT code (174 atoms): 137 s on one H200.", "single points in HSE06, with the search for lower states, in our DFT code (174 atoms): 41 s on one H200."]}